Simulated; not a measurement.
{"series": "TaI2* → TaI* + I*, on the clean faces of conductors", "what_changes": "the face", "about": "These values are gathered from the members' own records, and the series may have further members that aren't given here. A pair of members is compared in the methods that have both. The methods disagree on it if two put it in opposite orders, each by more than any stated margin, and it's otherwise too close to tell if one is within that margin. Signs are counted likewise. A percentage is null where the mean size is within the margin. Agreement between methods doesn't show that they're right.", "quantities": [{"quantity": "the reaction's energy, in eV", "methods_and_checks": ["Plane-wave PAW DFT. rev-vdW-DF2 made the structures and vibrations, from starts that learned potentials proposed, and r²SCAN+rVV10, optB88-vdW and RPBE are single points on those structures. optB88-vdW is close kin to rev-vdW-DF2, so their agreement shows little, and RPBE has no dispersion, so it binds large fragments too weakly. A star marks what is adsorbed. Each fragment is alone in its cell on a clean face, where a film that grows is crowded and rough. Energies are electronic, with no zero-point energy unless they say so. Against 9 binding energies of H, O and small molecules on Ru, Rh and Ir, derived from measurements, the mean absolute error was 0.33 eV (29% of the mean size) in rev-vdW-DF2, 0.49 (43%) in r²SCAN+rVV10, 0.33 (29%) in optB88-vdW and 0.29 (25%) in RPBE. In rev-vdW-DF2, all of them were too strong. RPBE's error is mostly that of NH₃ and two alkanes, which it binds too weakly or not at all. In rev-vdW-DF2, 7 differences between them of over 0.2 eV (0.61 on average) were 25% off, and 100% had the right sign. So rev-vdW-DF2 missed our pass mark (0.2 eV and 25%, with differences under 50% off and 85% right in sign). Trends between faces are barely tested. No measured case had a halogen, a precursor or a large ligand, or was on Mo or a compound. In all 26 whole reactions that were checked against tabulated enthalpies (of metal halides, carbonyls and RuO₄), all four methods put the way from the gaseous precursor to the film too far uphill, by a mean 1.6 to 1.9 eV a molecule (47% to 57% of the mean size). Their spread doesn't show this error, and how it's shared among the steps is unknown."], "members": [{"member": "Al₃Ta(110)", "rev-vdW-DF2": 0.52, "r²SCAN+rVV10": 0.57, "optB88-vdW": 0.5, "RPBE": 0.42}, {"member": "TaSi₂(10-12)", "note": "TaI2* moves an atom of the slab by 1.56 Å, so it doesn't simply lie on the face as that was cut. I* moves an atom of the slab by 1.39 Å, so it doesn't simply lie on the face as that was cut.", "rev-vdW-DF2": -0.05, "r²SCAN+rVV10": -0.15, "optB88-vdW": -0.1, "RPBE": -0.42}, {"member": "ε-TaN(10-11)", "rev-vdW-DF2": -0.14, "r²SCAN+rVV10": -0.23, "optB88-vdW": -0.22, "RPBE": -0.47}], "agreement": {"margin": 0.05, "all methods but RPBE": {"on_each_member's_sign": {"agree": 2, "disagree": 0, "too_close_to_tell": 1}, "on_each_pair's_order": {"agree": 3, "disagree": 0}}, "all methods": {"on_each_member's_sign": {"agree": 2, "disagree": 0, "too_close_to_tell": 1}, "on_each_pair's_order": {"agree": 2, "disagree": 0, "too_close_to_tell": 1}}, "r²SCAN+rVV10 against rev-vdW-DF2": {"on_each_member's_sign": {"agree": 2, "disagree": 0, "too_close_to_tell": 1}, "on_each_pair's_order": {"agree": 3, "disagree": 0}, "mean_difference": -0.0467, "mean_absolute_difference_as_percent_of_the_mean_size": 33.8, "mean_absolute_difference_in_changes_between_members_as_percent_of_their_mean_size": 22.7}, "optB88-vdW against rev-vdW-DF2": {"on_each_member's_sign": {"agree": 2, "disagree": 0, "too_close_to_tell": 1}, "on_each_pair's_order": {"agree": 3, "disagree": 0}, "mean_difference": -0.05, "mean_absolute_difference_as_percent_of_the_mean_size": 21.1, "mean_absolute_difference_in_changes_between_members_as_percent_of_their_mean_size": 9.1}, "RPBE against rev-vdW-DF2": {"on_each_member's_sign": {"agree": 2, "disagree": 0, "too_close_to_tell": 1}, "on_each_pair's_order": {"agree": 2, "disagree": 0, "too_close_to_tell": 1}, "mean_difference": -0.267, "mean_absolute_difference_as_percent_of_the_mean_size": 112.7, "mean_absolute_difference_in_changes_between_members_as_percent_of_their_mean_size": 40.9}}}, {"quantity": "the barrier, as the rise from the reactants to the highest of them, the top and the products, in eV", "methods_and_checks": ["Plane-wave PAW DFT. rev-vdW-DF2 made the structures and vibrations, from starts that learned potentials proposed, and r²SCAN+rVV10, optB88-vdW and RPBE are single points on those structures. optB88-vdW is close kin to rev-vdW-DF2, so their agreement shows little, and RPBE has no dispersion, so it binds large fragments too weakly. A star marks what is adsorbed. Each fragment is alone in its cell on a clean face, where a film that grows is crowded and rough. Energies are electronic, with no zero-point energy unless they say so. Against 15 barriers of small molecules on Ru, Rh, Ir and NiAl, derived from measurements (three are those of functionals that match molecular beams, one of them RPBE), the mean absolute error was 0.41 eV (46% of the mean size) in rev-vdW-DF2, 0.50 (55%) in r²SCAN+rVV10, 0.35 (39%) in optB88-vdW and 0.16 (18%) in RPBE. On average rev-vdW-DF2 put the 7 from the gas 0.56 eV (77%) too low, the 5 splittings on the surface 0.29 eV (31%) too low and the 3 recombinations 0.28 eV (22%) too high. In rev-vdW-DF2, 29 differences between them of over 0.2 eV (0.87 on average) were 58% off, and 86% had the right sign. So rev-vdW-DF2 missed our pass mark (0.2 eV and 25%, with differences under 50% off and 85% right in sign). RPBE met it. Trends between faces are barely tested. No measured case had a halogen, a precursor or a large ligand, or was on Mo or a silicide. In all 26 whole reactions that were checked against tabulated enthalpies (of metal halides, carbonyls and RuO₄), all four methods put the way from the gaseous precursor to the film too far uphill, by a mean 1.6 to 1.9 eV a molecule (47% to 57% of the mean size). Their spread doesn't show this error, and how it's shared among the steps is unknown."], "members": [{"member": "Al₃Ta(110)", "rev-vdW-DF2": 0.68, "r²SCAN+rVV10": 0.74, "optB88-vdW": 0.65, "RPBE": 0.61}, {"member": "TaSi₂(10-12)", "note": "TaI2* moves an atom of the slab by 1.56 Å, so it doesn't simply lie on the face as that was cut. I* moves an atom of the slab by 1.39 Å, so it doesn't simply lie on the face as that was cut.", "rev-vdW-DF2": 0.27, "r²SCAN+rVV10": 0.2, "optB88-vdW": 0.23, "RPBE": 0.0}, {"member": "ε-TaN(10-11)", "rev-vdW-DF2": 0.12, "r²SCAN+rVV10": 0.11, "optB88-vdW": 0.05, "RPBE": 0.0}], "agreement": {"margin": 0.05, "all methods but RPBE": {"on_each_member's_sign": {"agree": 2, "disagree": 0, "too_close_to_tell": 1}, "on_each_pair's_order": {"agree": 3, "disagree": 0}}, "all methods": {"on_each_member's_sign": {"agree": 1, "disagree": 0, "too_close_to_tell": 2}, "on_each_pair's_order": {"agree": 2, "disagree": 0, "too_close_to_tell": 1}}, "r²SCAN+rVV10 against rev-vdW-DF2": {"on_each_member's_sign": {"agree": 3, "disagree": 0}, "on_each_pair's_order": {"agree": 3, "disagree": 0}, "mean_difference": -0.00667, "mean_absolute_difference_as_percent_of_the_mean_size": 13.1, "mean_absolute_difference_in_changes_between_members_as_percent_of_their_mean_size": 23.2}, "optB88-vdW against rev-vdW-DF2": {"on_each_member's_sign": {"agree": 2, "disagree": 0, "too_close_to_tell": 1}, "on_each_pair's_order": {"agree": 3, "disagree": 0}, "mean_difference": -0.0467, "mean_absolute_difference_as_percent_of_the_mean_size": 13.1, "mean_absolute_difference_in_changes_between_members_as_percent_of_their_mean_size": 7.1}, "RPBE against rev-vdW-DF2": {"on_each_member's_sign": {"agree": 1, "disagree": 0, "too_close_to_tell": 2}, "on_each_pair's_order": {"agree": 2, "disagree": 0, "too_close_to_tell": 1}, "mean_difference": -0.153, "mean_absolute_difference_as_percent_of_the_mean_size": 43.0, "mean_absolute_difference_in_changes_between_members_as_percent_of_their_mean_size": 35.7}}}]}